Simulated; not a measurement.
{"formula": "SrGaIrO6", "space_group": "P312", "property": "phonon spectrum", "method": {"name": "harmonic phonons by finite displacements in r²SCAN", "program": "Our DFT code for the forces and phonopy 4.13 for the dynamical matrices, with our own scripts for the force constants, their interpolation and the sums", "known_error": "In our tests of r²SCAN, 11 of 136 crystals with a measured structure had an imaginary mode, and in 7 crystals whose lowest mode was at 20i to 73i cm⁻¹, VASP's lay within 9 cm⁻¹ of it. Those tests had phonopy's usual interpolation, and not this one, which hasn't been tested against measurement. It's least sure for the softest sound waves, which it can make too stiff or too soft, above all in layers, chains or molecules."}, "notes": ["The force constants are from frozen waves at 6 distinct wavevectors, on a superlattice that is at least 10 Å across.", "Its magnetic state has less symmetry than its space group, as has any distortion that comes with it, which can split modes, and where it makes two kinds of one named point, the softer is listed.", "The electrons are smeared by 0.15 eV, which weakens any anomaly that comes from the Fermi surface.", "The zone's boundary is listed only where a wave doubles the cell.", "The k-points can move a metal's low modes far: in our tests a denser mesh raised one by half in one metal, and made a large imaginary one real in another.", "The spectrum is that of this magnetic state, and weak moments that the real metal lacks could hide an instability.", "A negative frequency is an imaginary one.", "The values leave out spin–orbit coupling.", "The remaining notes are on the crystal's structure and ground state.", "Without a U, r²SCAN can turn an insulating oxide or halide with moments into a metal.", "The magnetic orders were compared without spin–orbit coupling, which is strong on Ir, and can change which is lowest.", "r²SCAN can give a metal moments that are too large, or that the real one lacks, and can choose the wrong order."], "caution": "Some of these results are doubtful; see the notes after them.", "values": {"has_imaginary_modes": true, "most_imaginary_frequency_cm-1": -87, "most_imaginary_at": "M", "highest_frequency_cm-1": 742, "optical_frequencies_at_gamma_cm-1": [-75, 115, 121, 129, 134, 174, 195, 249, 249, 258, 264, 278, 393, 394, 457, 467, 480, 515, 524, 589, 645, 652, 657, 742], "frequencies_at_zone_boundary_cm-1": {"M": [-87, 51, 77, 94, 101, 131, 143, 157, 187, 196, 206, 253, 254, 280, 316, 403, 426, 446, 509, 515, 540, 542, 589, 609, 653, 653, 706], "A": [-53, 58, 60, 83, 102, 126, 132, 138, 161, 186, 251, 253, 258, 258, 266, 394, 396, 484, 488, 494, 515, 534, 576, 641, 643, 693, 718], "L": [-49, 35, 65, 91, 107, 134, 146, 150, 172, 196, 208, 249, 250, 290, 311, 392, 429, 449, 506, 513, 529, 589, 589, 621, 626, 673, 680]}, "dispersion_cm-1": {"(ζ, 0, 0)": {"ζ = 0": [-75, 0, 0, 0, 115, 121, 129, 134, 174, 195, 249, 249, 258, 264, 278, 393, 395, 457, 467, 480, 515, 524, 589, 645, 652, 657, 742], "ζ = 1/4*": [24, 56, 75, 91, 106, 117, 134, 157, 180, 215, 234, 246, 254, 271, 290, 395, 403, 458, 480, 493, 525, 537, 593, 635, 648, 653, 726], "ζ = 1/2": [29, 64, 84, 94, 104, 134, 146, 156, 192, 202, 224, 255, 263, 283, 306, 391, 417, 448, 499, 505, 545, 557, 591, 615, 650, 653, 707]}, "(ζ, ζ, 0)": {"ζ = 0": [-75, 0, 0, 0, 115, 121, 129, 134, 174, 195, 249, 249, 258, 264, 278, 393, 395, 457, 467, 480, 515, 524, 589, 645, 652, 657, 742], "ζ = 1/3*": [51, 67, 76, 78, 106, 138, 139, 178, 187, 194, 222, 251, 256, 281, 317, 395, 431, 437, 498, 522, 543, 569, 592, 598, 632, 675, 696], "ζ = 1/2": [29, 64, 84, 94, 104, 134, 146, 156, 192, 202, 224, 255, 263, 283, 306, 391, 417, 448, 499, 505, 545, 557, 591, 615, 650, 653, 707]}, "(0, 0, ζ)": {"ζ = 0": [-75, 0, 0, 0, 115, 121, 129, 134, 174, 195, 249, 249, 258, 264, 278, 393, 395, 457, 467, 480, 515, 524, 589, 645, 652, 657, 742], "ζ = 1/4*": [-58, 39, 41, 58, 116, 124, 125, 138, 168, 191, 247, 250, 256, 265, 272, 393, 395, 472, 476, 488, 516, 528, 582, 646, 647, 670, 733], "ζ = 1/2": [-53, 58, 60, 83, 102, 126, 132, 138, 161, 186, 251, 253, 258, 258, 266, 394, 396, 484, 488, 494, 515, 534, 576, 641, 643, 693, 718]}}, "density_of_states": {"bin_width_cm-1": 40, "percent_of_modes": [2, 8, 8, 9, 6, 6, 10, 5, 0, 4, 3, 4, 7, 6, 5, 5, 6, 3, 1], "percent_imaginary": 1.2}, "mean_frequency_cm-1": null, "zero_point_energy_meV_per_atom": null, "vibrational_entropy_J_per_K_mol_atoms": null, "isochoric_heat_capacity_J_per_K_mol_atoms": null}, "structure": {"cell": {"a": 5.145, "c": 5.359}, "sites": [["Sr", "1a", 0, 0, 0], ["Ga", "1d", "1/3", "2/3", 0.5], ["Ir", "1f", "2/3", "1/3", 0.5], ["O", "6l", 0.3834, 0.0111, 0.699]], "relaxed_in": "r²SCAN", "starting_structure": "a calculated one from the Alexandria database"}, "ground_state": {"method": "r²SCAN", "program": "our DFT code", "energy_above_hull_meV_per_atom": 76, "magnetic_order": "antiferromagnetic", "kind_of_order_is_decided_in_this_method": false}, "notes_on_the_results": {"notes": ["For the interpolation, each force constant is shared among its pair's periodic images, with weights that fall as the seventh power of their distance, and the shares are then adjusted to meet Born and Huang's conditions of rotational invariance and zero stress. That leaves the modes at the superlattice's own wavevectors as they were calculated.", "The imaginary modes weren't calculated again with more k-points, although too few can make one where the bands are steep.", "There are imaginary modes at 4 of the 6 wavevectors that were calculated. The lowest calculated mode is 87i cm⁻¹ at M. It has 55% of its kinetic energy on Ga, 25% on O and 17% on Ir. Ga moves furthest. So in r²SCAN the crystal would distort at 0 K, but that functional can invent such a mode in a magnetic metal. In our test it gave a stable ferromagnet (hcp Co) a mode of about 250i cm⁻¹ in two codes, where PBEsol has a real one at 266 cm⁻¹.", "The sums over the modes don't count as values, since they need every mode to be real. With every imaginary mode, which is 1.2% of all, taken as a real one of the same size, the sums over the zone give a mean frequency of 335 cm⁻¹, a zero-point energy of 62.3 meV per atom, and at 298 K an entropy of 23.0 and a heat capacity of 19.4 J/(K·mol of atoms). The lowest gap in the spectrum runs from 318 to 384 cm⁻¹.", "It's calculated as a metal, without LO–TO splitting, so if the real crystal has a gap, the top of each band of modes may be too low.", "The forces are those of its calculated antiferromagnetic order at 0 K.", "The dispersion's lines are in the reciprocal axes of the conventional cell, and run from Γ up to the wave that doubles the primitive cell. A point with * is interpolated, which is least sure for the lowest branches, and can make a real mode imaginary, or an imaginary one real. The moments make some equivalent directions unlike. Each line is only one of those, and its indices don't say which.", "The remaining notes are on the crystal's structure and ground state.", "The magnetic order is undecided, since the states that were compared may fill their orbitals differently.", "In its magnetic order, a distortion strains the crystal by up to 0.7% and shifts atoms by up to 0.02 Å, which is averaged out in the structure that is given.", "Spin–orbit coupling takes the ground state's density of states at the Fermi level from 0.40 to 0.29 per eV per atom."]}, "run_times": {"this_property": ["Our DFT code, r²SCAN single point, 128 runs (spin-polarised): from 28 s (18 atoms, 240 k-points) to 2.5 min (36 atoms, 120 k-points) on 16 vCPUs, summing to 2.5 h.", "phonopy, phonon spectrum and thermal properties from given force constants (9 atoms): 2 s on 4 vCPUs (Intel Xeon).", "phonopy, phonon spectrum and thermal properties from given force constants (9 atoms): 2 s on 1 vCPU (Intel Xeon).", "phonopy, phonon density of states from given force constants (9 atoms): 1 s on 1 vCPU (Intel Xeon).", "phonopy, phonon dispersion from given force constants (9 atoms): 1 s on 1 vCPU (Intel Xeon).", "Together these used 39 vCPU-hours."]}}